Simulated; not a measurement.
{"formula": "Ba6Sb2AsN", "space_group": "P2_1/c", "property": "spin–orbit splittings at the band edges", "method": {"name": "r²SCAN with spin–orbit coupling", "program": "dft", "known_error": "In our tests on 11 semiconductors with no atom heavier than tellurium, r²SCAN's split-off energies were typically 5% under the measured ones (in Carrier and Wei, arXiv:cond-mat/0403409), while its gaps are usually too narrow, and its spin splittings have had only one test against measurement (Sakano et al., arXiv:1205.3005)."}, "notes": ["The bands, and so the gap, were made self-consistent with spin–orbit coupling, with no atom moved.", "The crystal has an inversion, which with time reversal keeps every level twofold, so no band's spins are split.", "The remaining notes are on the crystal's structure and ground state.", "Without spin–orbit coupling, a narrow gap in r²SCAN+rVV10 of a compound of Sb, Te, Hg or Tl can be too wide as well as too narrow."], "values": {"r²SCAN_gap_without_the_coupling_eV": 0.99, "r²SCAN_gap_with_the_coupling_eV": 0.99, "valence_top_at": "Γ", "conduction_bottom_at": "Γ", "valence_spin_splitting_meV": 0, "valence_spin_splitting_coefficient_α_eV_Å": 0, "conduction_spin_splitting_meV": 0, "conduction_spin_splitting_coefficient_α_eV_Å": 0}, "structure": {"cell": {"a": 7.94, "b": 8.379, "c": 13.939, "beta": 124.43}, "sites": [["Ba", "4e", 0.1788, 0.0312, 0.2678], ["Ba", "4e", 0.2589, 0.6818, 0.0454], ["Ba", "4e", 0.3707, 0.2134, 0.0492], ["Sb", "4e", 0.2698, 0.0632, 0.7503], ["As", "2a", 0, 0, 0], ["N", "2d", 0.5, 0, 0.5]], "relaxed_in": "r²SCAN+rVV10", "starting_structure": "a calculated one from the Alexandria database"}, "ground_state": {"method": "r²SCAN+rVV10", "program": "dft", "energy_above_hull_meV_per_atom": 82, "magnetic_order": "none"}, "notes_on_the_results": {"notes": ["Without the coupling, neither edge is a threefold level that lies clear of the other bands, so no split-off energy is given."]}, "run_times": {"this_property": ["r²SCAN single point (20 atoms, 18 k-points): 21 s on 4 vCPUs (AMD EPYC).", "r²SCAN single point (20 atoms, 60 k-points): 15 s on 16 vCPUs (AMD EPYC).", "r²SCAN single point with band energies, 2 runs (20 atoms, 36 k-points): 17 s (bands at 20 k-points) and 38 s (bands at 84 k-points) on 16 vCPUs (AMD EPYC).", "r²SCAN+SOC single point with band energies (20 atoms, 24 k-points, with a search for the band edges over many further k-points): 52 s on 16 vCPUs (AMD EPYC).", "Together these used 34 vCPU-minutes."]}}